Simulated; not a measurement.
{"formula": "Ho5Ir2O12", "space_group": "C2/m", "property": "relaxed structure and formation energy", "method": {"name": "r²SCAN", "program": "our DFT code", "known_error": "On compounds of trivalent lanthanides with 4f in the core in our tests, it missed measured volumes by 1.5% and five formation enthalpies by 0.1 eV per atom on average. Its competing phases and elements may have used any of our builds. Put on one zero, their energies agreed within 0.13 meV per atom in nine of ten, but about one magnetic run in fifty ended in another state."}, "notes": ["A learned potential took the relaxation's first steps, and DFT finished it. No distortion of lower symmetry was looked for, except any that an order of spins or orbitals brings, so the crystal may be unstable against one.", "The values with spin–orbit coupling rest on a further run, with no atom moved and the spins started along c. All the others leave it out. The coupling's change in the states at the Fermi level is from a coarse mesh of k-points, which in our tests left it up to 0.06 per eV per atom off.", "The hull is built from a list of measured and predicted phases of these elements, in the same method. Most of those were relaxed by a learned potential and then loosely by DFT, which in a few left the potential's cell as it was.", "A label such as Ho1 counts that element's sites, in the structure's order.", "The formation energy is relative to hcp Ho (taken without spin, though weak 5d moments would lower that metal by about 20 meV per atom in r²SCAN with 4f frozen), fcc Ir and O₂ molecules.", "Our list of phases has no other structure of this formula, so none was compared.", "Ho is calculated as trivalent, with its 4f electrons held in the core, so their moment and levels are left out. Its PAW file is pslibrary's, regenerated with an added f projector that was set by agreement with VASP.", "Holding 4f in the core leaves false steps in formation energy from one lanthanide to the next. In our tests against measurement, and relative to La₂O₃, the sesquioxides in plain r²SCAN are bound too weakly by 0.4 eV for each Pr, 0.25 for Nd and 0.1 for Sm, and too strongly by up to 0.1 for Tb to Er and 0.2 for Tm. Gd's and Lu's, with 4f in the valence, are 0.15 and 0.2 too weak on that scale. The steps are smaller in alloys. The energy above the hull mostly cancels these steps. A frozen 4f shell overstates the lanthanides' contraction.", "Without a U, r²SCAN can turn an insulating oxide or halide with moments into a metal.", "Its values with spin–orbit coupling are our DFT code's without it, plus the changes that VASP finds in r²SCAN, since our DFT code can't add it with our PAW files that hold 4f electrons in the core.", "The magnetic orders were compared without spin–orbit coupling, which is strong on Ir, and can change which is lowest.", "r²SCAN can give a metal moments that are too large, or that the real one lacks, and can choose the wrong order."], "caution": "Some of these results are doubtful; see the notes after them.", "structure": {"cell": {"a": 12.223, "b": 5.903, "c": 7.159, "beta": 107.15}, "sites": [["Ho", "2a", 0, 0, 0], ["Ho", "4i", 0.3006, 0, 0.1386], ["Ho", "4i", 0.3084, 0, 0.6712], ["Ir", "4h", 0, 0.2472, 0.5], ["O", "4i", 0.0002, 0, 0.3168], ["O", "4i", 0.5002, 0, 0.6901], ["O", "8j", 0.1522, 0.2495, 0.0732], ["O", "8j", 0.1663, 0.2645, 0.585]], "relaxed_in": "r²SCAN", "before_relaxation": {"source": "a calculated one from the Alexandria database", "space_group": "C2/m", "cell": {"a": 12.3, "b": 6.004, "c": 7.183, "beta": 107.04}, "sites": [["Ho", "2a", 0, 0, 0], ["Ho", "4i", 0.2997, 0, 0.1389], ["Ho", "4i", 0.3068, 0, 0.668], ["Ir", "4h", 0, 0.248, 0.5], ["O", "4i", 0.001, 0, 0.3221], ["O", "4i", 0.4994, 0, 0.6881], ["O", "8j", 0.1513, 0.2483, 0.0724], ["O", "8j", 0.1683, 0.2677, 0.5873]]}}, "values": {"formation_energy_eV_per_atom": -2.919, "energy_above_hull_meV_per_atom": 13, "band_gap_eV": 0.0, "states_at_fermi_level_per_eV_per_atom": 0.24, "unenhanced_sommerfeld_coefficient_mJ_per_K2_per_mol_of_atoms": 0.57, "density_g_per_cm3": 9.43, "volume_Å3_per_atom": 12.99, "magnetic_order_without_4f_moments": "ferromagnetic", "kind_of_order_is_decided_in_this_method": false, "net_moment_without_4f_moments_μB_per_formula_unit": 3.0, "formation_energy_with_spin_orbit_eV_per_atom": -2.923, "band_gap_with_spin_orbit_eV": 0.0, "states_at_fermi_level_with_spin_orbit_per_eV_per_atom": 0.08, "dimensions_of_bonding": 3, "is_polar": false, "nearest_neighbours_Å": {"Ir–O": 1.95, "Ho–O": 2.27}, "neighbours": {"Ho1": "6 O (2 at 2.27 and 4 at 2.31 Å) [HoO₆ octahedron, angles 79 to 101°]", "Ho2 and Ho3": "7 O at 2.28 to 2.39 Å", "Ir": "6 O (2 at 1.95, 2 at 1.96 and 2 at 2.02 Å) [IrO₆ octahedron, angles 84 to 96°]", "O1": "2 Ir at 1.96 Å (96° apart) and 1 Ho at 2.27 Å", "O2": "2 Ir at 2.02 Å (95° apart) and 2 Ho at 2.31 and 2.38 Å", "O3": "4 Ho (1 at 2.28, 1 at 2.29 and 2 at 2.31 Å)", "O4": "1 Ir at 1.95 Å and 3 Ho (1 at 2.28, 1 at 2.35 and 1 at 2.39 Å)"}, "shortest_distances_of_other_pairs_Å": {"Ir–Ir": 2.92, "Ho–Ir": 3.3, "Ho–Ho": 3.38}, "lowest_mixture_of_other_formulas": [{"formula": "Ho6IrO12", "space_group": "R-3", "share_of_atoms": 0.5, "formation_energy_eV_per_atom": -3.316, "structure_is_from": "Alexandria"}, {"formula": "Ho2Ir2O7", "space_group": "Fd-3m", "share_of_atoms": 0.434, "formation_energy_eV_per_atom": -2.336, "structure_is_by_analogy": true}, {"formula": "Ho2O3", "space_group": "Ia-3", "share_of_atoms": 0.066, "formation_energy_eV_per_atom": -3.946, "structure_is_from": "the Materials Project"}], "energy_above_that_mixture_meV_per_atom": 13}, "notes_on_the_results": {"notes": ["The states at the Fermi level are averaged over about 0.1 eV. Its bands overlap so little that this average may be what gives it most of them, so they and the Sommerfeld coefficient are only rough.", "Through its 6 O, Ho1 shares edges with 2 Ho, and corners with 8 Ho (Ho–O–Ho 124 to 127°) and 4 Ir. Through its 7 O, Ho2 shares edges with 7 Ho and 2 Ir, and corners with 3 Ho. Through its 7 O, Ho3 shares edges with 6 Ho and 2 Ir, and corners with 3 Ho and 2 Ir. Through its 6 O, Ir shares edges with 4 Ho and 2 Ir, and corners with 4 Ho.", "The relaxed crystal is itself among the listed phases, one from Alexandria.", "The magnetic order is undecided, since the lowest states are too close to rank with confidence.", "It has no gap, as the valence and conduction bands overlap, by at least 0.11 eV.", "In VASP's r²SCAN, any gap with spin–orbit coupling is at most 0.02 eV."]}, "run_times": {"relaxation_and_ground_state": ["The learned potential PET-OMat, first guess at the structure, which DFT may not use (19 atoms): 10 s on 4 vCPUs (AMD EPYC).", "Our DFT code, r²SCAN single point, 3 runs (19 atoms): from 23 s (100 k-points, light settings) to 86 s (420 k-points, spin-polarised) on 4 vCPUs (Intel Xeon), summing to 2.5 min.", "Our DFT code, r²SCAN single point, 20 runs (spin-polarised): from 5 s (19 atoms, 120 k-points, light settings) to 2.9 min (38 atoms, 200 k-points) on 16 vCPUs, summing to 12 min.", "Our DFT code, r²SCAN relaxation, 2 runs (spin-polarised, 5 steps): 42 s (19 atoms, 180 k-points) and 53 s (38 atoms, 48 k-points) on 16 vCPUs (Intel Xeon).", "Our DFT code, r²SCAN single point with band energies, 3 runs (19 atoms, 400 k-points, spin-polarised): from 54 s (bands at 41 k-points) to 77 s (bands at 283 k-points) on 16 vCPUs (Intel Xeon), summing to 3.4 min."]}}